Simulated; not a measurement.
{"material": "amorphous Hf₇₉Si₂₁ oxynitride with 7% N", "nominal_atomic_percent": {"Hf": 26.94, "N": 4.61, "O": 61.29, "Si": 7.16}, "how_its_cells_were_made": "The learned potential PET-MAD-S 1.6 cooled 6 melts of about 98 atoms (starting temperature 4100 to 4400 K) at 90 to 97 K/ps, with its pressure corrected to DFT's, to 45% of their starting temperature, and then to 300 K in a few ps. VASP, in r²SCAN+rVV10 without spin, then relaxed each glass's atoms and volume at 0 K. Springs kept the hot anions from pairing. So fast a quench leaves more disorder than a real glass has, and the composition may really crystallise or unmix.", "cells": 6, "density": {"method": "The volume that VASP's r²SCAN+rVV10 gave after the learned potential's quench.", "known_error": "It was 4% from the measured density (root mean square) in 45 oxide glasses and dense films.", "g_per_cm3": 8.04}, "thermal_conductivity": {"method": "Calculated by the harmonic theory of Allen and Feldman, in r²SCAN+rVV10 without spin, by our plane-wave PAW DFT code. That relaxed each cell's atoms again at its volume, to 0.003 eV/Å, and found its force constants by perturbation theory, at 500 eV and Γ. They were interpolated to 4×4×4 wavevectors, with the long-ranged forces of the Born charges. A mode's diffusivity sums its couplings to the others by the heat flux, and we gave that sum's delta function a Gaussian's standard deviation of 1.2 to 1.3 meV, which is four spacings of the lower half of the modes. The modes have Bose–Einstein statistics, and the structure is frozen at every temperature. Anharmonicity, the long free paths of sound waves, any electrons' heat and a film's interfaces are left out.", "known_error": "It usually reads low, and it failed its check on films. For about 55 bulk oxide glasses at room temperature, it gave a median 0.8 of the measured value, and 0.65 to 1.1 for eight in ten. About a quarter of those were measured as diffusivities, which we multiplied by our own heat capacities. For 19 oxide and nitride films the median was 0.8 too, but that range was 0.5 to 1.6, and it predicted the changes between one laboratory's films no better than assuming none. In–Zn and In–Ga–Zn oxides read 0.45 to 0.75, and no oxide of Hf or Zr could be checked. Other temperatures are nearly unchecked, and the cold values can be much lower still, as Si₃N₄'s was at 100 K.", "numerical_tests": "In tests on three to fourteen oxide cells each, other k-points, a higher cutoff or HSE06 moved the value at 300 K by under 2%. Twice the atoms moved Al₂O₃'s by 2%, and SiO₂'s by −1 ± 8%. VASP's force constants, with our own sum, agreed within 3% in two cells.", "at_300_k_w_per_m_k": 0.744, "its_standard_error_over_the_cells": 0.01, "by_cell_at_300_k_w_per_m_k": {"1": 0.757, "2": 0.733, "3": 0.776, "4": 0.75, "5": 0.746, "6": 0.7}, "thermal_diffusivity_at_300_k_mm2_per_s": 0.311, "by_temperature_w_per_m_k": {"100 K": 0.369, "150 K": 0.504, "200 K": 0.608, "250 K": 0.686, "300 K": 0.744, "400 K": 0.818, "500 K": 0.861, "600 K": 0.887}}, "minimum_thermal_conductivity": {"method": "Cahill and Pohl's formula, for comparison, with the speeds of sound from Voigt's averages of VASP's r²SCAN+rVV10 elastic constants. For those a learned potential proposed how the ions follow a strain.", "known_error": "For about 75 oxides and nitrides, the value at 300 K was a median 1.0 times the measured one, and 0.7 to 1.6 for eight in ten. Such cells' Young's moduli average about a fifth under the measured ones, so the speeds are probably a tenth low.", "longitudinal_and_transverse_speeds_km_per_s": [4.89, 2.61], "at_300_k_w_per_m_k": 0.94, "at_high_temperature_w_per_m_k": 1.1}, "thermodynamics": {"method": "Our harmonic sums over the same r²SCAN+rVV10 modes of our DFT code, at constant volume.", "known_error": "They weren't checked against measurements. They leave out anharmonicity, expansion, the glass transition and the configurational entropy.", "heat_capacity_j_per_g_k": {"100 K": 0.123, "150 K": 0.183, "200 K": 0.231, "250 K": 0.268, "300 K": 0.297, "400 K": 0.335, "500 K": 0.358, "600 K": 0.373}, "vibrational_entropy_at_300_k_j_per_k_and_mole_of_atoms": 19.1, "zero_point_energy_mev_per_atom": 75.4}, "vibrations": {"method": "Our sums over the same harmonic r²SCAN+rVV10 modes and Allen–Feldman diffusivities of our DFT code, with the cells pooled. A participation ratio is 1 where all atoms share a mode's energy equally.", "known_error": "They weren't checked against measurements. In four cells of various glasses, VASP's wavenumbers agreed within about 5 cm⁻¹ (root mean square). So small a cell describes the lowest band poorly, and overstates a localised mode's participation ratio.", "columns": ["per cent of the modes", "their mean diffusivity in mm²/s", "per cent of the conductivity at 300 K", "their mean participation ratio at Γ", "per cent of the infrared intensity at Γ, by the Born charges of every cell"], "by_wavenumber_per_cm": {"0 to 100": [9.4, 0.533, 22.2, 0.22, 0.8], "100 to 200": [18.1, 0.335, 26.0, 0.28, 3.9], "200 to 300": [14.0, 0.249, 13.8, 0.35, 11.3], "300 to 400": [12.5, 0.259, 11.4, 0.32, 18.4], "400 to 500": [12.6, 0.288, 11.1, 0.32, 20.7], "500 to 600": [11.6, 0.265, 8.0, 0.3, 13.5], "600 to 700": [7.1, 0.3, 4.5, 0.24, 7.4], "700 to 800": [5.1, 0.215, 1.9, 0.17, 5.4], "800 to 900": [3.9, 0.112, 0.6, 0.09, 6.0], "900 to 1000": [3.5, 0.118, 0.4, 0.08, 6.8], "1000 to 1100": [1.9, 0.129, 0.2, 0.05, 5.2], "1100 to 1200": [0.2, 0.066, 0.0, 0.03, 0.6]}}, "dielectric_response": {"method": "Perturbation theory in r²SCAN+rVV10 by our DFT code, on a shifted 2×2×2 mesh, with the ions' part from the harmonic modes at Γ. One soft mode can dominate that part in a cell, so these are medians over every cell.", "known_error": "These weren't themselves checked against measurements. In 356 oxide cells both constants were a median 2% above those of a method in VASP, whose static constant erred by about 25% against measured oxides. That one was 1.6 to 1.8 times too high for five of nine films with much La or Zr, and only 0.4 to 0.6 of the four highest measured constants, those of Nb₂O₅, SrTa₂O₆, LaLuO₃ and a bismuth borate.", "electronic_dielectric_constant": 4.07, "static_dielectric_constant": 16.1, "mean_born_charges_e": {"Hf": 4.86, "N": -2.85, "O": -2.34, "Si": 3.53}}, "run_times": ["r²SCAN+rVV10 relaxation, perturbation theory with a field and Allen–Feldman sums in our DFT code, 6 runs (97 to 102 atoms): 685 to 817 s each on 16 vCPUs (AMD EPYC)."]}